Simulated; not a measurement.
{"formula": "C30H22N4O8", "space_group": "P-1", "property": "Bader charges", "method": {"name": "r²SCAN+rVV10, with Bader's analysis of the density", "program": "our DFT code", "known_error": "In our tests on over 100 crystals, our DFT code's and VASP's mean charges of an element differed by 0.01 e in the median, and by about 0.3 e at most, in perchlorates, where our DFT code's match a calculation with all the electrons."}, "notes": ["Sites are numbered by element in the order of the structure's list, and are given only where an element's atoms differ by 0.05 e or more.", "A Bader charge is not an oxidation state: in a salt it's usually smaller, and in an alloy it also counts how the atoms share the space.", "Our own script averages the atoms' charges, and gives any maximum of the density on a bond between two like atoms of a non-metal or metalloid to those atoms.", "The remaining notes are on the crystal's structure and ground state.", "In a crystal of molecules, the gap in r²SCAN+rVV10 was typically 35 to 45% narrower than by G₀W₀ in our tests."], "values": {"mean_charges_e": {"C": 0.36, "H": 0.22, "O": -1.26, "N": -1.36}, "charges_of_unlike_sites_e": {"C1": -0.05, "C2": -0.04, "C3": 0.5, "C4": 0.0, "C5": 1.73, "C6": -0.04, "C7": -0.02, "C8": 0.53, "C9": 1.76, "C10": -0.01, "C11": -0.02, "C12": 0.53, "C13": 0.01, "C14": -0.04, "C15": 0.53, "H1": 0.19, "H2": 0.09, "H3": 0.09, "H4": 0.13, "H5": 0.59, "H6": 0.63, "H7": 0.12, "H8": 0.11, "H9": 0.16, "H10": 0.13, "H11": 0.12, "N1": -1.39, "N2": -1.33}, "mean_basin_volumes_Å3": {"C": 9.4, "H": 4.8, "O": 17.5, "N": 14.7}}, "structure": {"cell": {"a": 7.255, "b": 9.315, "c": 9.998, "alpha": 66.59, "beta": 73.66, "gamma": 78.54}, "sites": [["C", "2i", 0.0875, 0.0787, 0.351], ["C", "2i", 0.11, 0.9404, 0.6087], ["C", "2i", 0.1343, 0.7828, 0.2138], ["C", "2i", 0.1537, 0.6933, 0.3577], ["C", "2i", 0.1744, 0.1763, 0.193], ["C", "2i", 0.1965, 0.0187, 0.4595], ["C", "2i", 0.2023, 0.5029, 0.6604], ["C", "2i", 0.226, 0.4097, 0.803], ["C", "2i", 0.2261, 0.8831, 0.7273], ["C", "2i", 0.2539, 0.5428, 0.3902], ["C", "2i", 0.277, 0.4459, 0.5439], ["C", "2i", 0.3043, 0.5823, 0.1308], ["C", "2i", 0.3291, 0.4875, 0.2723], ["C", "2i", 0.3736, 0.2942, 0.5792], ["C", "2i", 0.3902, 0.2085, 0.7256], ["H", "2i", 0.0573, 0.8994, 0.1826], ["H", "2i", 0.0895, 0.7433, 0.4431], ["H", "2i", 0.1238, 0.6177, 0.6454], ["H", "2i", 0.1673, 0.4504, 0.8955], ["H", "2i", 0.1918, 0.7992, 0.9904], ["H", "2i", 0.3236, 0.1685, 0.0029], ["H", "2i", 0.3485, 0.0363, 0.4286], ["H", "2i", 0.3542, 0.545, 0.0361], ["H", "2i", 0.4073, 0.3723, 0.2877], ["H", "2i", 0.4392, 0.242, 0.4951], ["H", "2i", 0.4637, 0.0905, 0.7565], ["O", "2i", 0.1259, 0.3174, 0.1439], ["O", "2i", 0.1331, 0.8964, 0.8511], ["O", "2i", 0.303, 0.0993, 0.1175], ["O", "2i", 0.3979, 0.831, 0.6976], ["N", "2i", 0.2111, 0.7262, 0.104], ["N", "2i", 0.3187, 0.2649, 0.8358]], "relaxed_in": "r²SCAN+rVV10", "starting_structure": "a measured one from the Crystallography Open Database"}, "ground_state": {"method": "r²SCAN+rVV10", "program": "our DFT code", "energy_above_hull_meV_per_atom": 215, "magnetic_order": "none"}, "run_times": {"this_property": ["Our DFT code, r²SCAN+rVV10 single point with Bader charges (64 atoms, 72 k-points): 74 s on 16 vCPUs (Intel Xeon)."]}}